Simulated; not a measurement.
{"formula": "Rb3CdNp2O9", "space_group": "P3m1", "property": "magnetic ground state among collinear orders", "method": {"name": "r²SCAN+U (U = 1 eV on Np)", "program": "dft", "known_error": "Our tests don't give its error for the magnetic order of a compound of Np or Pu, and it can choose the wrong order, or give one to a crystal that really has none."}, "notes": ["The moments are spins alone, and a site's is that within a sphere whose radius is about 0.4 of its atom's shortest bond.", "A label such as Np2 counts that element's sites, in the structure's order.", "The values with spin–orbit coupling rest on a further run, with no atom moved and the spins started along c. All the others leave it out. A small change in an actinide's spin doesn't show that the coupling matters little.", "The moments on neptunium are the spins alone, without the orbital moment, which opposes the spin and is usually as large or larger. The real moments on neptunium, and their order, may be quite different, or they may vanish.", "With spin–orbit coupling a gap in r²SCAN+U is usually too narrow, so it needn't be nearer the real one than the gap without.", "The nearest spins form triangles, whose three spins can't all be opposed. So a non-collinear order, which this search leaves out, may be lower.", "With a U, an order of the f orbitals can distort a crystal far more than it really does."], "caution": "Some of these results are doubtful; see the notes after them.", "values": {"magnetic_order": "antiferromagnetic", "kind_of_order_is_decided_in_this_method": true, "net_moment_μB_per_formula_unit": 0.0, "site_moments_μB": {"Np2": [1.03, -1.03], "O3": [0.06, -0.06]}, "with_spin_orbit": {"sizes_of_spin_moments_μB": {"Np": {"from": 0.01, "to": 0.95}}}, "without_it_on_the_same_k_points": {"sizes_of_spin_moments_μB": {"Np": {"from": 0.01, "to": 1.03}}}, "list_of_orders": [{"order": "the ground state's order (spins opposed in 2/3 of the Np2–Np2 pairs at 6.06 Å and all at 7.46 Å)", "energy_meV_per_magnetic_atom": -1.3}, {"order": "spins opposed in 2/3 of the Np2–Np2 pairs at 6.06 Å and none at 7.46 Å", "energy_meV_per_magnetic_atom": -1.1}, {"order": "parallel spins", "energy_meV_per_magnetic_atom": 0}, {"order": "spins opposed in none of the Np2–Np2 pairs at 6.06 Å and all at 7.46 Å", "energy_meV_per_magnetic_atom": 0.1}]}, "structure": {"cell": {"a": 6.06, "c": 7.456}, "sites": [["Rb", "1a", 0, 0, 0], ["Rb", "1b", "1/3", "2/3", 0.3416], ["Rb", "1c", "2/3", "1/3", 0.6531], ["Cd", "1a", 0, 0, 0.4939], ["Np", "1b", "1/3", "2/3", 0.8332], ["Np", "1c", "2/3", "1/3", 0.1658], ["O", "3d", 0.1796, 0.8204, 0.6832], ["O", "3d", 0.4961, 0.5039, 0.9942], ["O", "3d", 0.8222, 0.1778, 0.3151]], "relaxed_in": "r²SCAN+U (U = 1 eV on Np)", "starting_structure": "a calculated one from the Alexandria database"}, "ground_state": {"method": "r²SCAN+U", "program": "dft", "energy_above_hull_meV_per_atom": 54}, "notes_on_the_results": {"notes": ["By their coarse meshes of k-points, the list's energies can be several meV off.", "The crystal's structure is within 0.1 Å of space group P-3m1.", "The crystal's relaxation began in space group P-3m1 with 15 atoms in the primitive cell, and didn't keep that symmetry.", "Spins are opposed in 2/3 of the Np2–Np2 pairs at 6.06 Å and in all at 7.46 Å. The spins form alternating (101) layers, 4.3 Å apart. With its spins parallel, the net moment is 1.00 μB per formula unit, which counts the spin outside the spheres too.", "This is the lowest state found from five collinear starts. The list's distances and energies, per magnetic atom, are from rougher runs with fewer k-points, on the structure relaxed from parallel spins. With the full k-points, and relaxed only where that promised a gain, this state lies 1.2 meV per magnetic atom below parallel spins. Relaxing this order promised next to no gain, so its structure is the one to which the parallel start relaxed. The list leaves out the state without moments, which lies at +929. The atoms that count as magnetic here are half of the Np.", "The electrons with a U may settle in several states, and this is the lowest that a search found in this cell. The orbitals with a U have less symmetry than the starting structure, and the atoms were free to follow. A run that starts from free atoms' orbitals, with high parallel spins, ends instead in a metal. That lies 18 meV per atom above the lowest state that a search of the orbitals finds, with both on a starting guess that a learned potential had relaxed and DFT hadn't.", "The ground state's band edges weren't searched for again with spin–orbit coupling, so its gap with that may be too wide."]}}